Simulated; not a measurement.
{"formula": "Ca2AlF8", "space_group": "C2/m", "property": "Bader charges", "method": {"name": "r²SCAN, with Bader's analysis of the density", "program": "our DFT code", "known_error": "In our tests on over 100 crystals, our DFT code's and VASP's mean charges of an element differed by 0.01 e in the median, and by about 0.3 e at most, in perchlorates, where our DFT code's match a calculation with all the electrons."}, "notes": ["Sites are numbered by element in the order of the structure's list, and are given only where an element's atoms differ by 0.05 e or more.", "A Bader charge is not an oxidation state: in a salt it's usually smaller, and in an alloy it also counts how the atoms share the space.", "Our own script averages the atoms' charges, and gives any maximum of the density on a bond between two like atoms of a non-metal or metalloid to those atoms.", "The remaining notes are on the crystal's structure and ground state.", "Where the moments lie on non-metals, the gap in r²SCAN can be far narrower than a hybrid functional's.", "r²SCAN can choose the wrong magnetic order, or give one to a crystal that really has none."], "caution": "The crystal's structure or ground state is in some doubt; see the notes after the results.", "structure": {"cell": {"a": 9.584, "b": 7.031, "c": 4.5, "beta": 114.14}, "sites": [["Ca", "4i", 0.3396, 0, 0.6265], ["Al", "2a", 0, 0, 0], ["F", "4i", 0.0946, 0, 0.7158], ["F", "4i", 0.4028, 0, 0.1799], ["F", "8j", 0.133, 0.1766, 0.2366]], "relaxed_in": "r²SCAN", "starting_structure": "a calculated one from the Alexandria database"}, "values": {"mean_charges_e": {"Ca": 1.71, "Al": 2.64, "F": -0.76}, "charges_of_unlike_sites_e": {"F1": -0.51, "F2": -0.8, "F3": -0.86}, "mean_basin_volumes_Å3": {"Ca": 11.3, "Al": 3.0, "F": 14.1}}, "ground_state": {"method": "r²SCAN", "program": "our DFT code", "energy_above_hull_meV_per_atom": 61, "magnetic_order": "ferromagnetic", "kind_of_order_is_decided_in_this_method": false}, "notes_on_the_results": {"notes": ["The remaining notes are on the crystal's structure and ground state.", "The magnetic order is undecided, since the lowest states are too close to rank with confidence."]}, "run_times": {"this_property": ["Our DFT code, r²SCAN single point with Bader charges (11 atoms, 288 k-points, spin-polarised): 13 s on 16 vCPUs (AMD EPYC)."]}}